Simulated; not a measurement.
{"material": "amorphous Hf₄₆Zr₃₅Si₁₉ oxide", "family": "amorphous high-κ oxides", "design": {"base": "Hf", "second": "Si", "second_percent": 19, "third": "Zr", "third_percent": 35, "fourth": null, "fourth_percent": 0, "nitrogen": 0}, "nominal_atomic_percent": {"Hf": 15.33, "O": 66.67, "Si": 6.33, "Zr": 11.67}, "method": "One cell of this glass, which learned potentials quenched from the melt and DFT then relaxed. One cell's values scatter about the glass's. Springs kept the hot anions from pairing. So fast a quench leaves more disorder than a real glass has, and the composition may really crystallise or unmix. VASP then calculated the cells in r²SCAN+rVV10 at one k-point, without spin. A cell counts as relaxed if no force is over 0.15 eV/Å. A learned potential proposes how the ions follow a strain or a field, and directions in which it slides are pinned. That can leave one cell's modulus a fifth too high. The moduli are Voigt's averages, an upper bound. Neighbours are counted within 1.32 times the cation's usual distance to its three nearest anions, and their means are over the cations. The mean bond length averages each kind of bond's median. The formation energy is from the elements' crystals and molecules, whose runs had their own cutoff and k-meshes, with no correction. The electrons' responses are plain r²SCAN's. The spectrum is of independent electrons on a finer mesh, with the empty bands raised by HSE06's shift. Tauc's line is fitted where α is 30,000 to 200,000 per cm, and no gap is given where it ends well below the cells' lowest transitions. The index is at 633 nm, from ε∞ in a finite field, with that spectrum's dispersion.", "check_against_measurements": {"summary": "Against measurements on dense films and bulk glasses of oxides and oxynitrides, this method's mean error, and its root-mean-square error in a change, were: density 1% low and 5% (45 cases); Young's modulus 18% low and 21% (29 cases); index 1% high and 3% (34 cases); dielectric constant κ 3% low and 37% (76 cases); Tauc gap 13% low and 23% (31 cases, and 1 with no value). Over amorphous materials of all sorts, they were 1% high and 2% for 50 bond lengths, and 1% high and 13% for 53 coordination numbers. No formation energy or thermal conductivity was compared.", "properties": {"density": {"bar": "met", "least_change_taken_as_resolved": "12%"}, "Young's modulus": {"bar": "missed, with an error in a change of 21% (23% among films), against a bar of 11% and 64% for predicting no change", "least_change_taken_as_resolved": "26%"}, "refractive index": {"bar": "missed, with an error in a change of 4.1% among films, against a bar of 3.5% and 19% for predicting no change", "least_change_taken_as_resolved": "7%"}, "dielectric constant κ": {"bar": "missed, with an error in a change of 37% (45% among films), against a bar of 15% and 90% for predicting no change", "least_change_taken_as_resolved": "57%"}, "Tauc gap": {"bar": "missed, with an error in a change of 23%, against a bar of 9% and 39% for predicting no change", "least_change_taken_as_resolved": "26%"}, "mean bond length": {"bar": "missed, with an error in a change of 2.7% among films, against a bar of 2% and 22% for predicting no change", "least_change_taken_as_resolved": "4%"}, "mean coordination number": {"bar": "missed, with an error in a change of 13% (15% among films), against a bar of 10% and 69% for predicting no change", "least_change_taken_as_resolved": "17%"}}}, "known_limit": "In the comparison with measurements, five of nine films with much La or Zr had a calculated κ of 1.6 to 1.8 times the measured one, though two of LaLuO₃ had a third too little. So a rise in κ that comes from adding either may not be real.", "atoms_in_the_cell": {"Hf": 15, "O": 66, "Si": 7, "Zr": 11}, "density_g_per_cm3": 6.889, "youngs_modulus_gpa": 170.501, "mean_coordination": 6.061, "mean_bond_length_angstrom": 2.051, "formation_energy_ev_per_atom": -3.558, "bulk_modulus_gpa": 153.641, "shear_modulus_gpa": 64.827, "failures": [], "structure_from_the_learned_potential": {"cubic_cell_side_angstrom": 10.654, "positions_angstrom": {"Hf": [[9.982, 1.898, 2.29], [2.694, 5.307, 9.017], [7.662, 6.487, 8.679], [6.29, 10.05, 9.706], [2.049, 5.064, 1.917], [4.685, 0.121, 2.115], [8.783, 1.615, 5.456], [8.884, 6.77, 5.519], [9.828, 4.812, 0.527], [0.772, 8.038, 3.119], [1.443, 6.38, 6.181], [5.398, 5.065, 0.12], [9.899, 4.154, 7.56], [4.379, 3.198, 3.294], [0.59, 3.888, 4.339]], "O": [[0.997, 5.186, 7.924], [5.432, 6.688, 1.64], [2.432, 3.685, 3.364], [6.49, 10.36, 2.803], [1.296, 9.652, 7.485], [0.89, 5.874, 3.61], [0.138, 8.993, 1.099], [5.655, 8.891, 0.65], [2.232, 7.805, 4.813], [6.426, 3.373, 0.136], [2.236, 7.121, 1.896], [4.574, 3.31, 5.422], [9.178, 5.092, 9.299], [3.912, 6.42, 10.177], [10.363, 10.477, 9.408], [0.028, 2.515, 8.638], [4.478, 6.512, 4.6], [3.381, 1.048, 3.469], [2.993, 9.905, 1.285], [8.315, 4.731, 1.827], [9.233, 3.255, 3.944], [4.281, 8.759, 3.241], [2.805, 2.551, 7.422], [9.153, 0.522, 3.7], [7.379, 7.774, 2.577], [7.814, 10.303, 8.342], [7.209, 2.782, 5.416], [9.905, 6.73, 1.12], [2.138, 4.454, 5.674], [6.231, 5.104, 8.742], [4.019, 4.587, 1.722], [4.96, 10.172, 8.114], [9.802, 0.462, 6.944], [2.033, 0.699, 5.662], [2.691, 7.081, 7.628], [7.105, 6.468, 0.03], [0.789, 1.81, 3.727], [4.424, 8.779, 6.006], [0.24, 3.815, 2.069], [5.182, 2.001, 2.038], [7.968, 5.468, 4.22], [9.083, 2.676, 0.252], [1.314, 9.897, 3.505], [9.61, 8.107, 4.024], [2.399, 0.696, 9.092], [7.482, 10.456, 5.607], [6.183, 4.285, 3.277], [4.85, 0.606, 10.561], [10.308, 5.236, 5.736], [5.629, 2.224, 8.018], [6.952, 7.866, 5.034], [10.568, 2.719, 6.062], [8.236, 7.962, 7.115], [8.266, 2.744, 7.736], [9.699, 7.849, 9.367], [8.067, 5.342, 6.951], [2.712, 8.693, 9.822], [1.329, 5.031, 0.011], [4.025, 4.788, 7.438], [6.316, 8.13, 8.657], [3.803, 3.775, 9.877], [8.112, 8.749, 0.456], [0.65, 1.139, 1.07], [10.573, 7.627, 6.501], [7.478, 0.933, 10.587], [7.768, 2.36, 2.342]], "Si": [[1.905, 0.642, 4.066], [3.858, 8.035, 4.629], [7.479, 2.373, 0.741], [7.868, 4.018, 3.226], [3.375, 3.722, 6.431], [9.642, 8.11, 0.325], [6.832, 7.738, 1.05]], "Zr": [[6.404, 3.695, 7.035], [9.004, 1.344, 9.056], [4.101, 1.921, 9.187], [6.443, 9.132, 6.789], [1.141, 1.193, 7.376], [3.701, 7.995, 0.889], [7.882, 9.52, 3.792], [9.897, 9.159, 7.776], [6.184, 6.41, 3.6], [3.128, 9.041, 7.908], [1.423, 10.366, 0.029]]}}, "structure_relaxed_by_dft": {"cubic_cell_side_angstrom": 10.594, "positions_angstrom": {"Hf": [[9.867, 1.94, 2.24], [2.777, 5.212, 8.843], [7.728, 6.51, 8.675], [6.318, 9.973, 9.709], [1.965, 5.058, 1.789], [4.632, 10.534, 2.085], [8.773, 1.646, 5.456], [8.811, 6.781, 5.511], [9.318, 4.736, 0.726], [0.766, 8.011, 3.082], [1.431, 6.363, 6.04], [5.41, 4.969, 0.093], [9.901, 4.172, 7.556], [4.23, 3.114, 3.16], [0.578, 3.907, 4.313]], "O": [[1.037, 5.184, 7.811], [5.385, 6.587, 1.591], [2.371, 3.742, 3.282], [6.516, 10.321, 2.685], [1.29, 9.597, 7.404], [0.913, 5.952, 3.711], [0.13, 8.953, 1.085], [5.589, 8.797, 0.684], [2.21, 7.896, 4.794], [6.556, 3.355, 0.212], [2.248, 7.089, 1.867], [4.362, 2.939, 5.172], [9.145, 5.039, 9.306], [4.058, 6.374, 9.907], [10.28, 10.512, 9.354], [0.04, 2.501, 8.59], [4.407, 6.531, 4.576], [3.332, 1.085, 3.234], [3.0, 9.744, 1.186], [8.045, 4.736, 2.177], [9.243, 3.208, 3.954], [4.298, 8.823, 3.289], [2.777, 2.63, 7.415], [9.124, 0.525, 3.702], [7.306, 7.703, 2.618], [7.802, 10.345, 8.372], [7.213, 2.991, 5.154], [9.897, 6.661, 1.196], [2.184, 4.452, 5.622], [6.3, 5.057, 8.723], [3.923, 4.47, 1.545], [4.938, 10.13, 8.119], [9.811, 0.389, 6.745], [2.125, 0.753, 5.571], [2.796, 6.976, 7.449], [7.21, 6.353, 0.109], [0.789, 1.866, 3.675], [4.42, 8.791, 6.003], [0.148, 3.953, 2.044], [5.308, 1.898, 1.919], [7.729, 5.391, 4.461], [9.24, 2.662, 0.342], [1.311, 9.885, 3.421], [9.545, 8.094, 4.008], [2.402, 0.651, 8.99], [7.38, 10.511, 5.579], [5.939, 4.23, 3.324], [4.833, 0.592, 10.498], [10.221, 5.209, 5.69], [5.694, 2.175, 7.867], [6.903, 7.886, 5.04], [10.575, 2.716, 6.05], [8.192, 7.996, 7.099], [8.264, 2.686, 7.574], [9.602, 7.789, 9.343], [8.104, 5.377, 7.001], [2.567, 8.534, 9.691], [1.596, 5.03, 10.449], [4.346, 4.629, 7.126], [6.331, 8.108, 8.683], [3.972, 3.705, 9.663], [8.051, 8.679, 0.507], [0.733, 1.141, 1.134], [10.502, 7.579, 6.501], [7.396, 0.892, 0.181], [7.686, 2.329, 2.48]], "Si": [[1.885, 0.689, 3.978], [3.835, 8.063, 4.637], [6.772, 2.082, 1.158], [7.632, 3.83, 3.589], [3.416, 3.616, 6.266], [9.586, 8.023, 0.366], [6.78, 7.642, 1.086]], "Zr": [[6.402, 3.79, 7.054], [8.941, 1.499, 9.216], [4.136, 1.815, 9.006], [6.416, 9.164, 6.774], [1.129, 1.2, 7.279], [3.65, 7.84, 0.695], [7.846, 9.494, 3.785], [9.848, 9.168, 7.74], [6.115, 6.331, 3.601], [3.108, 8.96, 7.82], [1.398, 10.34, 0.024]]}}, "run_times": ["melt and quench on the learned potential PET-MAD-S 1.6 (with VASP's single points, to correct its pressure), 6 runs (99 to 102 atoms): 3,474 to 5,646 s each on 4 vCPUs (Intel Xeon).", "r²SCAN+rVV10 relaxation in VASP, 6 runs (99 to 102 atoms): 346 to 2,097 s each on 16 vCPUs (AMD EPYC).", "r²SCAN response to a field in VASP, 4 runs (99 to 102 atoms): 1,687 to 2,616 s each on 16 vCPUs (AMD EPYC).", "r²SCAN+rVV10 force constants in VASP, 4 runs (99 to 102 atoms): 596 to 861 s each on 16 vCPUs (AMD EPYC, Intel Xeon).", "r²SCAN+rVV10 elastic constants in VASP, 6 runs (99 to 102 atoms): 692 to 1,069 s each on 16 vCPUs (AMD EPYC, Intel Xeon).", "HSE06 levels in VASP, 4 runs (99 to 102 atoms): 218 to 275 s each on 16 vCPUs (AMD EPYC).", "r²SCAN optical spectrum in VASP, 4 runs (99 to 102 atoms): 406 to 1,199 s each on 16 vCPUs (AMD EPYC, Intel Xeon)."]}